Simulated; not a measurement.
{"formula": "PtTeSe4", "space_group": "C2/m", "property": "self-trapping of a carrier as a small polaron", "of": {"carrier": "electron"}, "method": {"name": "r²SCAN+rVV10 supercell at one k-point, searched from several distortions in PBEsol, with the carrier's self-interaction avoided by taking its energy from an orbital of the distorted, neutral cell and its forces from a run with a twentieth of it", "program": "VASP 6.6.1, with our DFT code for the permittivities", "known_error": "In 34 cases in oxides and halides, of which only three were free holes, it agreed with measurement on whether a carrier traps itself."}, "notes": ["A starting distortion around a single atom was calculated for Pt and Te, and for no other element.", "The values leave out spin–orbit coupling.", "The remaining notes are on the crystal's structure and ground state.", "Without spin–orbit coupling, a narrow gap in r²SCAN+rVV10 of a compound of Sb, Te, Hg or Tl can be too wide as well as too narrow."], "structure": {"cell": {"a": 12.075, "b": 3.797, "c": 6.588, "beta": 101.02}, "sites": [["Pt", "2a", 0, 0, 0], ["Te", "2d", 0, 0.5, 0.5], ["Se", "4i", 0.1329, 0, 0.3474], ["Se", "4i", 0.3791, 0, 0.0923]], "relaxed_in": "r²SCAN+rVV10", "starting_structure": "a calculated one from the Open Quantum Materials Database"}, "values": {"trapping_energy_eV": 0.0}, "ground_state": {"method": "r²SCAN+rVV10", "program": "our DFT code", "energy_above_hull_meV_per_atom": 63, "magnetic_order": "none"}, "notes_on_the_results": {"notes": ["The supercell has 48 atoms, and its images lie 10.1 Å apart. In that cell, at one mean-value k-point, away from Γ, VASP relaxed three starting distortions with PBEsol, in which none bound the electron, and then the likeliest of them with r²SCAN+rVV10. In r²SCAN+rVV10, at that k-point, the undistorted cell's lowest empty orbital is 48% on Pt, 43% on Se and 10% on Te, counting only what lies within spheres about the atoms, which would miss much of it if it is s-like.", "No self-trapped electron was found. From the likeliest starting structure it spread too far to count as localised in both functionals, even when the forces that it exerts on the atoms were artificially increased. So the trapping energy is given as 0. A large polaron, wider than the cell, isn't ruled out.", "The remaining notes are on the crystal's structure and ground state.", "The crystal's relaxation began in space group P-1 with 6 atoms in the primitive cell, and ended within 0.03 Å of the higher symmetry of space group C2/m."]}, "run_times": {"this_property": ["Our DFT code, r²SCAN single point, 2 runs (6 atoms): 6 s (72 k-points) and 15 s (288 k-points) on 4 vCPUs (AMD EPYC).", "Our DFT code, r²SCAN single point with band energies (6 atoms, 160 k-points, bands at 390 k-points): 10 s on 16 vCPUs (AMD EPYC).", "Our DFT code, r²SCAN single point with band energies, 2 runs (6 atoms, 160 k-points): 14 s (bands at 91 k-points) and 14 s (bands at 90 k-points) on 4 vCPUs (AMD EPYC).", "Our DFT code, r²SCAN DFPT permittivity and Born charges with their ground state (6 atoms, 72 k-points): 91 s on 16 vCPUs (AMD EPYC).", "Our DFT code, r²SCAN DFPT Γ-point phonons with their ground state (6 atoms, 72 k-points): 4.5 min on 16 vCPUs (AMD EPYC)."]}}